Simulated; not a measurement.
{"material": "amorphous Tm₀.₆Al₀.₄O₁.₅ on GaN", "family": "amorphous insulators on GaN and silicon carbide", "design": {"channel": "GaN", "host": "Tm", "guest": "Al", "share": 0.4, "nitrogen": 0}, "what": "one periodic stack of amorphous Tm₀.₆Al₀.₄O₁.₅ and GaN(0001), with two interfaces", "formula": "Al18Ga120Tm26H18N120O75", "method": "Quenched from the melt with the learned potential PET-MAD, and partly relaxed in r²SCAN (our DFT code) with the channel's inner planes held. The barriers use this stack's line-up, HSE06 edges for the channel, and dielectric-dependent PBE0 edges for the vibrating glass. The channel is two mirrored halves, whose backs are capped with hydrogen and face each other across a gap.", "check_against_measurements": {"summary": "Barriers for holes were compared with 18 photoemission values from three groups, mostly of simple oxides on GaN. A change of insulator within one group's values was 0.63 eV off, against 1.03 eV for predicting no change, but among the metal oxides alone it was hardly better than predicting no change. Barriers for electrons failed the same check (1.6 eV off, no better than no change), and oxynitrides, the interface's own dipole and the other properties are unchecked.", "properties": {"barrier for holes": {"bar": "missed, with an error in a change of 0.63 eV, where 0.5 was allowed and predicting no change gives 1.03", "least_change_taken_as_resolved": "0.65 eV"}}, "failed": {"barrier for electrons": "an error in a change of 1.63 eV, against a bar of 0.50 and 1.60 for predicting no change"}}, "known_limit": "Against 12 measured cases on GaN and SiC, ten of this method's conduction edges were within about 0.8 eV, as often high as low. MgO's was about 3 eV too low, and that of an oxide of Al and Ti 1.5 eV too high. So a change in the barrier for electrons between insulators was no better than predicting none. Where our DFT code holds a lanthanide's 4f shell in the core, it uses pslibrary's PAW files with an added f projector. That projector was set by agreement with VASP, so a repeat in VASP isn't wholly independent.", "caveats": ["The learned potential treated Tm as Lu. DFT has Tm with its 4f shell in the core, so the edges leave out any 4f levels.", "By our own rule, a cell is partly crystallised if its cations' strongest Bragg peak is over half a perfect crystal's. Glassy ones have 0.15 to 0.4 of it, and some lie between.", "The hybrid's gaps of these glasses can miss those of real films by about 2 eV either way. Silica's is 9.9 eV against a measured 8.9 (Afanas'ev and Stesmans, 2000), and MgO's barriers on GaN are 2.3 eV for holes and 0.1 for electrons, against a measured 1.2 and 2.8 (Supardan and colleagues, 2019)."], "quench_ps": 13.8, "partly_crystallised": false, "strongest_bragg_peak_of_the_cations": 0.274, "barriers_ev": {"electrons": 1.63, "holes": 1.487}, "r2scan_gap_at_one_k_point_ev": 2.37, "largest_force_left_ev_angstrom": 0.12, "structure_from_learned_potential": {"lattice_angstrom": [[9.567, 5.524, 0.0], [-9.567, 5.524, 0.0], [0.0, 0.0, 44.583]], "sites_fractional": [["Ga", 0.0072, 0.5008, 0.6291], ["Ga", 0.1644, 0.8305, 0.629], ["Ga", 0.0064, 0.9991, 0.6288], ["Ga", 0.1709, 0.3343, 0.6265], ["Ga", 0.338, 0.6697, 0.6296], ["Ga", 0.3366, 0.165, 0.6305], ["Ga", 0.5001, 0.4986, 0.6311], ["Ga", 0.6653, 0.83, 0.6289], ["Ga", 0.5052, 0.0076, 0.6283], ["Ga", 0.672, 0.3345, 0.6281], ["Ga", 0.836, 0.6706, 0.6304], ["Ga", 0.8399, 0.1686, 0.6256], ["N", 0.1711, 0.6676, 0.6146], ["N", 0.3344, 0.9997, 0.6158], ["N", 0.1724, 0.1657, 0.6146], ["N", 0.3385, 0.5041, 0.6148], ["N", 0.5034, 0.8389, 0.6152], ["N", 0.502, 0.3326, 0.616], ["N", 0.6654, 0.6636, 0.6156], ["N", 0.8357, 0.9969, 0.6151], ["N", 0.6714, 0.1681, 0.6134], ["N", 0.8395, 0.5037, 0.6156], ["N", 0.0007, 0.8322, 0.614], ["N", 0.0051, 0.3356, 0.6134], ["Ga", 0.1674, 0.6668, 0.5711], ["Ga", 0.3331, 0.0, 0.5713], ["Ga", 0.1675, 0.1659, 0.5708], ["Ga", 0.3349, 0.5014, 0.571], ["Ga", 0.5003, 0.834, 0.5711], ["Ga", 0.4999, 0.3334, 0.5715], ["Ga", 0.6664, 0.6657, 0.5715], ["Ga", 0.8336, 0.9987, 0.5709], ["Ga", 0.6668, 0.1668, 0.5701], ["Ga", 0.8347, 0.5012, 0.5715], ["Ga", 0.9997, 0.8327, 0.5708], ["Ga", 0.0009, 0.3345, 0.5701], ["N", 0.0, 0.5, 0.5567], ["N", 0.1667, 0.8333, 0.5567], ["N", 0.0, 0.0, 0.5567], ["N", 0.1667, 0.3333, 0.5567], ["N", 0.3333, 0.6667, 0.5567], ["N", 0.3333, 0.1667, 0.5567], ["N", 0.5, 0.5, 0.5567], ["N", 0.6667, 0.8333, 0.5567], ["N", 0.5, 0.0, 0.5567], ["N", 0.6667, 0.3333, 0.5567], ["N", 0.8333, 0.6667, 0.5567], ["N", 0.8333, 0.1667, 0.5567], ["Ga", 0.0, 0.5, 0.5128], ["Ga", 0.1667, 0.8333, 0.5128], ["Ga", 0.0, 0.0, 0.5128], ["Ga", 0.1667, 0.3333, 0.5128], ["Ga", 0.3333, 0.6667, 0.5128], ["Ga", 0.3333, 0.1667, 0.5128], ["Ga", 0.5, 0.5, 0.5128], ["Ga", 0.6667, 0.8333, 0.5128], ["Ga", 0.5, 0.0, 0.5128], ["Ga", 0.6667, 0.3333, 0.5128], ["Ga", 0.8333, 0.6667, 0.5128], ["Ga", 0.8333, 0.1667, 0.5128], ["N", 0.1667, 0.6667, 0.4985], ["N", 0.3333, 1.0, 0.4985], ["N", 0.1667, 0.1667, 0.4985], ["N", 0.3333, 0.5, 0.4985], ["N", 0.5, 0.8333, 0.4985], ["N", 0.5, 0.3333, 0.4985], ["N", 0.6667, 0.6667, 0.4985], ["N", 0.8333, 1.0, 0.4985], ["N", 0.6667, 0.1667, 0.4985], ["N", 0.8333, 0.5, 0.4985], ["N", 0.0, 0.8333, 0.4985], ["N", 1.0, 0.3333, 0.4985], ["Ga", 0.1667, 0.6667, 0.4546], ["Ga", 0.3333, 1.0, 0.4546], ["Ga", 0.1667, 0.1667, 0.4546], ["Ga", 0.3333, 0.5, 0.4546], ["Ga", 0.5, 0.8333, 0.4546], ["Ga", 0.5, 0.3333, 0.4546], ["Ga", 0.6667, 0.6667, 0.4546], ["Ga", 0.8333, 1.0, 0.4546], ["Ga", 0.6667, 0.1667, 0.4546], ["Ga", 0.8333, 0.5, 0.4546], ["Ga", 0.0, 0.8333, 0.4546], ["Ga", 1.0, 0.3333, 0.4546], ["N", 0.0, 0.5, 0.4402], ["N", 0.1667, 0.8333, 0.4402], ["N", 0.0, 0.0, 0.4402], ["N", 0.1667, 0.3333, 0.4402], ["N", 0.3333, 0.6667, 0.4402], ["N", 0.3333, 0.1667, 0.4402], ["N", 0.5, 0.5, 0.4402], ["N", 0.6667, 0.8333, 0.4402], ["N", 0.5, 0.0, 0.4402], ["N", 0.6667, 0.3333, 0.4402], ["N", 0.8333, 0.6667, 0.4402], ["N", 0.8333, 0.1667, 0.4402], ["Ga", 0.0, 0.5, 0.3963], ["Ga", 0.1667, 0.8333, 0.3963], ["Ga", 0.0, 0.0, 0.3963], ["Ga", 0.1667, 0.3333, 0.3963], ["Ga", 0.3333, 0.6667, 0.3963], ["Ga", 0.3333, 0.1667, 0.3963], ["Ga", 0.5, 0.5, 0.3963], ["Ga", 0.6667, 0.8333, 0.3963], ["Ga", 0.5, 0.0, 0.3963], ["Ga", 0.6667, 0.3333, 0.3963], ["Ga", 0.8333, 0.6667, 0.3963], ["Ga", 0.8333, 0.1667, 0.3963], ["N", 0.1667, 0.6667, 0.382], ["N", 0.3333, 1.0, 0.382], ["N", 0.1667, 0.1667, 0.382], ["N", 0.3333, 0.5, 0.382], ["N", 0.5, 0.8333, 0.382], ["N", 0.5, 0.3333, 0.382], ["N", 0.6667, 0.6667, 0.382], ["N", 0.8333, 1.0, 0.382], ["N", 0.6667, 0.1667, 0.382], ["N", 0.8333, 0.5, 0.382], ["N", 0.0, 0.8333, 0.382], ["N", 1.0, 0.3333, 0.382], ["H", 0.3333, 1.0, 0.3591], ["H", 0.1667, 0.1667, 0.3591], ["H", 0.3333, 0.5, 0.3591], ["H", 0.5, 0.8333, 0.3591], ["H", 0.6667, 0.6667, 0.3591], ["H", 0.6667, 0.1667, 0.3591], ["H", 0.8333, 0.5, 0.3591], ["H", 0.0, 0.8333, 0.3591], ["H", 1.0, 0.3333, 0.3591], ["Ga", 0.9951, 0.5029, 0.0004], ["Ga", 0.1654, 0.841, 0.9974], ["Ga", 0.9988, 0.0026, 0.9997], ["Ga", 0.1613, 0.3342, 0.9978], ["Ga", 0.3275, 0.6686, 0.999], ["Ga", 0.3301, 0.1704, 0.0002], ["Ga", 0.4967, 0.5045, 0.0013], ["Ga", 0.6616, 0.8399, 0.0017], ["Ga", 0.4986, 0.0043, 0.001], ["Ga", 0.664, 0.3362, 0.0011], ["Ga", 0.8253, 0.6725, 0.0021], ["Ga", 0.8329, 0.1705, 0.0019], ["N", 0.1622, 0.6729, 0.0134], ["N", 0.3311, 0.0037, 0.014], ["N", 0.164, 0.1709, 0.0142], ["N", 0.327, 0.5015, 0.0133], ["N", 0.4915, 0.8352, 0.0148], ["N", 0.4971, 0.3361, 0.0143], ["N", 0.6602, 0.671, 0.0164], ["N", 0.8338, 0.0037, 0.0147], ["N", 0.6649, 0.1696, 0.0152], ["N", 0.8287, 0.5043, 0.0144], ["N", 0.999, 0.8363, 0.0137], ["N", 0.9985, 0.338, 0.0146], ["Ga", 0.1665, 0.6682, 0.0575], ["Ga", 0.3327, 0.0, 0.058], ["Ga", 0.1664, 0.1677, 0.0579], ["Ga", 0.3319, 0.5, 0.0577], ["Ga", 0.4984, 0.8331, 0.0584], ["Ga", 0.4995, 0.3335, 0.0583], ["Ga", 0.6658, 0.667, 0.0592], ["Ga", 0.8339, 0.0002, 0.0585], ["Ga", 0.6664, 0.1668, 0.0588], ["Ga", 0.8331, 0.5005, 0.0584], ["Ga", 0.0009, 0.8341, 0.0579], ["Ga", 0.0007, 0.3342, 0.0582], ["N", 0.0, 0.5, 0.0726], ["N", 0.1667, 0.8333, 0.0726], ["N", 0.0, 0.0, 0.0726], ["N", 0.1667, 0.3333, 0.0726], ["N", 0.3333, 0.6667, 0.0726], ["N", 0.3333, 0.1667, 0.0726], ["N", 0.5, 0.5, 0.0726], ["N", 0.6667, 0.8333, 0.0726], ["N", 0.5, 0.0, 0.0726], ["N", 0.6667, 0.3333, 0.0726], ["N", 0.8333, 0.6667, 0.0726], ["N", 0.8333, 0.1667, 0.0726], ["Ga", 0.0, 0.5, 0.1165], ["Ga", 0.1667, 0.8333, 0.1165], ["Ga", 0.0, 0.0, 0.1165], ["Ga", 0.1667, 0.3333, 0.1165], ["Ga", 0.3333, 0.6667, 0.1165], ["Ga", 0.3333, 0.1667, 0.1165], ["Ga", 0.5, 0.5, 0.1165], ["Ga", 0.6667, 0.8333, 0.1165], ["Ga", 0.5, 0.0, 0.1165], ["Ga", 0.6667, 0.3333, 0.1165], ["Ga", 0.8333, 0.6667, 0.1165], ["Ga", 0.8333, 0.1667, 0.1165], ["N", 0.1667, 0.6667, 0.1309], ["N", 0.3333, 1.0, 0.1309], ["N", 0.1667, 0.1667, 0.1309], ["N", 0.3333, 0.5, 0.1309], ["N", 0.5, 0.8333, 0.1309], ["N", 0.5, 0.3333, 0.1309], ["N", 0.6667, 0.6667, 0.1309], ["N", 0.8333, 1.0, 0.1309], ["N", 0.6667, 0.1667, 0.1309], ["N", 0.8333, 0.5, 0.1309], ["N", 0.0, 0.8333, 0.1309], ["N", 1.0, 0.3333, 0.1309], ["Ga", 0.1667, 0.6667, 0.1748], ["Ga", 0.3333, 1.0, 0.1748], ["Ga", 0.1667, 0.1667, 0.1748], ["Ga", 0.3333, 0.5, 0.1748], ["Ga", 0.5, 0.8333, 0.1748], ["Ga", 0.5, 0.3333, 0.1748], ["Ga", 0.6667, 0.6667, 0.1748], ["Ga", 0.8333, 1.0, 0.1748], ["Ga", 0.6667, 0.1667, 0.1748], ["Ga", 0.8333, 0.5, 0.1748], ["Ga", 0.0, 0.8333, 0.1748], ["Ga", 1.0, 0.3333, 0.1748], ["N", 0.0, 0.5, 0.1891], ["N", 0.1667, 0.8333, 0.1891], ["N", 0.0, 0.0, 0.1891], ["N", 0.1667, 0.3333, 0.1891], ["N", 0.3333, 0.6667, 0.1891], ["N", 0.3333, 0.1667, 0.1891], ["N", 0.5, 0.5, 0.1891], ["N", 0.6667, 0.8333, 0.1891], ["N", 0.5, 0.0, 0.1891], ["N", 0.6667, 0.3333, 0.1891], ["N", 0.8333, 0.6667, 0.1891], ["N", 0.8333, 0.1667, 0.1891], ["Ga", 0.0, 0.5, 0.233], ["Ga", 0.1667, 0.8333, 0.233], ["Ga", 0.0, 0.0, 0.233], ["Ga", 0.1667, 0.3333, 0.233], ["Ga", 0.3333, 0.6667, 0.233], ["Ga", 0.3333, 0.1667, 0.233], ["Ga", 0.5, 0.5, 0.233], ["Ga", 0.6667, 0.8333, 0.233], ["Ga", 0.5, 0.0, 0.233], ["Ga", 0.6667, 0.3333, 0.233], ["Ga", 0.8333, 0.6667, 0.233], ["Ga", 0.8333, 0.1667, 0.233], ["N", 0.1667, 0.6667, 0.2474], ["N", 0.3333, 1.0, 0.2474], ["N", 0.1667, 0.1667, 0.2474], ["N", 0.3333, 0.5, 0.2474], ["N", 0.5, 0.8333, 0.2474], ["N", 0.5, 0.3333, 0.2474], ["N", 0.6667, 0.6667, 0.2474], ["N", 0.8333, 1.0, 0.2474], ["N", 0.6667, 0.1667, 0.2474], ["N", 0.8333, 0.5, 0.2474], ["N", 0.0, 0.8333, 0.2474], ["N", 1.0, 0.3333, 0.2474], ["H", 0.3333, 1.0, 0.2703], ["H", 0.1667, 0.1667, 0.2703], ["H", 0.3333, 0.5, 0.2703], ["H", 0.5, 0.8333, 0.2703], ["H", 0.6667, 0.6667, 0.2703], ["H", 0.6667, 0.1667, 0.2703], ["H", 0.8333, 0.5, 0.2703], ["H", 0.0, 0.8333, 0.2703], ["H", 1.0, 0.3333, 0.2703], ["Al", 0.6029, 0.7626, 0.8297], ["O", 0.2471, 0.9994, 0.8115], ["Tm", 0.3577, 0.0453, 0.7683], ["Tm", 0.2916, 0.4513, 0.7582], ["O", 0.341, 0.4496, 0.8056], ["O", 0.6481, 0.2937, 0.8569], ["Al", 0.7174, 0.1912, 0.6868], ["Al", 0.5679, 0.152, 0.881], ["Tm", 0.7119, 0.179, 0.7532], ["O", 0.9676, 0.1151, 0.7267], ["O", 0.3494, 0.2635, 0.8467], ["O", 0.2494, 0.8662, 0.8919], ["O", 0.5295, 0.0546, 0.671], ["O", 0.2424, 0.2991, 0.7203], ["Tm", 0.1856, 0.6797, 0.6964], ["O", 0.9838, 0.5038, 0.9591], ["Tm", 0.7495, 0.3692, 0.815], ["O", 0.5897, 0.4278, 0.8114], ["O", 0.8386, 0.3154, 0.715], ["O", 0.6585, 0.3176, 0.959], ["O", 0.1199, 0.2382, 0.7747], ["O", 0.1471, 0.8179, 0.6697], ["O", 0.1811, 0.3242, 0.6671], ["O", 0.8177, 0.1665, 0.9602], ["O", 0.8032, 0.4067, 0.7685], ["O", 0.0153, 0.6687, 0.7226], ["Tm", 0.2678, 0.0474, 0.8643], ["O", 0.1324, 0.3282, 0.9565], ["Al", 0.1748, 0.0335, 0.9402], ["O", 0.6968, 0.3237, 0.6684], ["O", 0.0083, 0.9906, 0.6699], ["Tm", 0.1338, 0.4949, 0.9319], ["O", 0.6968, 0.1785, 0.9072], ["Tm", 0.2055, 0.3033, 0.876], ["O", 0.313, 0.65, 0.7752], ["Tm", 0.8147, 0.8107, 0.8815], ["Tm", 0.9618, 0.1424, 0.9324], ["O", 0.4762, 0.4743, 0.673], ["Al", 0.4825, 0.7794, 0.7679], ["O", 0.4192, 0.7565, 0.8965], ["Tm", 0.8596, 0.3728, 0.8811], ["O", 0.0506, 0.4957, 0.8067], ["O", 0.4696, 0.005, 0.8576], ["Al", 0.0653, 0.8878, 0.8105], ["O", 0.5151, 0.0218, 0.9584], ["Al", 0.8675, 0.0911, 0.8582], ["O", 0.6345, 0.6981, 0.9093], ["O", 0.6887, 0.0515, 0.7134], ["O", 0.7962, 0.6806, 0.9612], ["Al", 0.0355, 0.6296, 0.8252], ["O", 0.2974, 0.6672, 0.9574], ["O", 0.6524, 0.8231, 0.6709], ["Al", 0.3995, 0.3303, 0.8096], ["Al", 0.9912, 0.1344, 0.8004], ["Al", 0.0693, 0.7378, 0.8811], ["O", 0.744, 0.9232, 0.8419], ["Al", 0.4155, 0.0818, 0.698], ["O", 0.8187, 0.0965, 0.7851], ["Tm", 0.843, 0.5049, 0.6934], ["O", 0.3227, 0.174, 0.9585], ["O", 0.5947, 0.6408, 0.8555], ["O", 0.7071, 0.5145, 0.7222], ["O", 0.8306, 0.8285, 0.7217], ["O", 0.5625, 0.7815, 0.7334], ["Al", 0.3601, 0.8172, 0.8656], ["Tm", 0.8394, 0.9896, 0.6907], ["Tm", 0.019, 0.5565, 0.7614], ["O", 0.0292, 0.4989, 0.6709], ["O", 0.0383, 0.848, 0.8506], ["Tm", 0.3566, 0.8513, 0.9339], ["O", 0.949, 0.7602, 0.9041], ["Tm", 0.5843, 0.3927, 0.7569], ["O", 0.1884, 0.8831, 0.9547], ["O", 0.0253, 0.7232, 0.7943], ["O", 0.8882, 0.5366, 0.8475], ["Tm", 0.7942, 0.9043, 0.7621], ["O", 0.4413, 0.1786, 0.8975], ["O", 0.2943, 0.5204, 0.8672], ["O", 0.0224, 0.0165, 0.958], ["O", 0.5136, 0.5161, 0.9598], ["O", 0.8281, 0.6705, 0.6715], ["O", 0.0321, 0.1703, 0.8391], ["Tm", 0.4917, 0.3383, 0.9335], ["O", 0.1681, 0.1047, 0.9032], ["Tm", 0.2651, 0.5735, 0.8224], ["O", 0.1698, 0.0144, 0.7381], ["Tm", 0.8731, 0.5833, 0.933], ["O", 0.4219, 0.4351, 0.8988], ["Al", 0.1319, 0.1503, 0.7423], ["O", 0.7055, 0.4554, 0.9041], ["O", 0.6175, 0.7765, 0.7908], ["Tm", 0.0379, 0.3259, 0.7005], ["Tm", 0.5674, 0.4279, 0.8655], ["O", 0.6435, 0.8309, 0.9617], ["O", 0.3531, 0.6951, 0.6706], ["O", 0.3756, 0.2459, 0.775], ["O", 0.5949, 0.1817, 0.794], ["Al", 0.6716, 0.1708, 0.9464], ["Al", 0.4648, 0.6172, 0.8882], ["O", 0.1409, 0.4994, 0.7302], ["Tm", 0.6114, 0.0242, 0.818], ["O", 0.8514, 0.1736, 0.6673], ["Al", 0.6453, 0.6871, 0.9482], ["O", 0.3426, 0.9091, 0.7142], ["O", 0.3463, 0.1726, 0.675], ["O", 0.026, 0.3144, 0.8985], ["O", 0.493, 0.5148, 0.7435], ["O", 0.5053, 0.9467, 0.7736], ["O", 0.7968, 0.1943, 0.8462], ["O", 0.8732, 0.018, 0.8927], ["O", 0.9654, 0.9584, 0.7936], ["O", 0.186, 0.7086, 0.8481], ["Al", 0.3223, 0.3209, 0.6852], ["O", 0.4535, 0.7828, 0.8342], ["Tm", 0.5071, 0.8662, 0.6971], ["Tm", 0.6277, 0.6363, 0.706], ["Tm", 0.0329, 0.8599, 0.7037], ["O", 0.0291, 0.5744, 0.9007], ["O", 0.518, 0.1846, 0.7299]]}, "structure_after_r2scan": {"lattice_angstrom": [[9.567, 5.524, 0.0], [-9.567, 5.524, 0.0], [0.0, 0.0, 44.583]], "sites_fractional": [["Ga", 0.0069, 0.4968, 0.6294], ["Ga", 0.1627, 0.8253, 0.6294], ["Ga", 0.007, 0.9953, 0.6289], ["Ga", 0.1709, 0.331, 0.6267], ["Ga", 0.3375, 0.6661, 0.6295], ["Ga", 0.3363, 0.1611, 0.6306], ["Ga", 0.4995, 0.4946, 0.6314], ["Ga", 0.6642, 0.8255, 0.629], ["Ga", 0.5049, 0.0038, 0.6285], ["Ga", 0.6715, 0.3305, 0.6284], ["Ga", 0.8348, 0.6662, 0.6307], ["Ga", 0.8394, 0.1648, 0.6256], ["N", 0.1705, 0.6636, 0.6145], ["N", 0.3336, 0.9957, 0.6161], ["N", 0.1726, 0.1626, 0.6146], ["N", 0.3385, 0.5006, 0.6148], ["N", 0.5031, 0.8358, 0.6151], ["N", 0.5018, 0.3289, 0.616], ["N", 0.6645, 0.6595, 0.6156], ["N", 0.8357, 0.9932, 0.6152], ["N", 0.6709, 0.1645, 0.6134], ["N", 0.839, 0.4998, 0.6157], ["N", 0.9998, 0.828, 0.614], ["N", 0.0051, 0.3319, 0.6135], ["Ga", 0.1672, 0.6663, 0.5712], ["Ga", 0.3329, 0.9996, 0.5716], ["Ga", 0.1676, 0.1657, 0.571], ["Ga", 0.3349, 0.501, 0.5712], ["Ga", 0.5003, 0.8338, 0.5712], ["Ga", 0.4998, 0.3331, 0.5717], ["Ga", 0.6663, 0.6651, 0.5717], ["Ga", 0.8336, 0.9982, 0.5712], ["Ga", 0.6668, 0.1665, 0.5703], ["Ga", 0.8347, 0.5009, 0.5717], ["Ga", 0.9995, 0.8322, 0.571], ["Ga", 0.001, 0.3343, 0.5703], ["N", 0.0, 0.5, 0.5567], ["N", 0.1667, 0.8333, 0.5567], ["N", 0.0, 0.0, 0.5567], ["N", 0.1667, 0.3333, 0.5567], ["N", 0.3333, 0.6667, 0.5567], ["N", 0.3333, 0.1667, 0.5567], ["N", 0.5, 0.5, 0.5567], ["N", 0.6667, 0.8333, 0.5567], ["N", 0.5, 0.0, 0.5567], ["N", 0.6667, 0.3333, 0.5567], ["N", 0.8333, 0.6667, 0.5567], ["N", 0.8333, 0.1667, 0.5567], ["Ga", 0.0, 0.5, 0.5128], ["Ga", 0.1667, 0.8333, 0.5128], ["Ga", 0.0, 0.0, 0.5128], ["Ga", 0.1667, 0.3333, 0.5128], ["Ga", 0.3333, 0.6667, 0.5128], ["Ga", 0.3333, 0.1667, 0.5128], ["Ga", 0.5, 0.5, 0.5128], ["Ga", 0.6667, 0.8333, 0.5128], ["Ga", 0.5, 0.0, 0.5128], ["Ga", 0.6667, 0.3333, 0.5128], ["Ga", 0.8333, 0.6667, 0.5128], ["Ga", 0.8333, 0.1667, 0.5128], ["N", 0.1667, 0.6667, 0.4985], ["N", 0.3333, 1.0, 0.4985], ["N", 0.1667, 0.1667, 0.4985], ["N", 0.3333, 0.5, 0.4985], ["N", 0.5, 0.8333, 0.4985], ["N", 0.5, 0.3333, 0.4985], ["N", 0.6667, 0.6667, 0.4985], ["N", 0.8333, 1.0, 0.4985], ["N", 0.6667, 0.1667, 0.4985], ["N", 0.8333, 0.5, 0.4985], ["N", 0.0, 0.8333, 0.4985], ["N", 1.0, 0.3333, 0.4985], ["Ga", 0.1667, 0.6667, 0.4546], ["Ga", 0.3333, 1.0, 0.4546], ["Ga", 0.1667, 0.1667, 0.4546], ["Ga", 0.3333, 0.5, 0.4546], ["Ga", 0.5, 0.8333, 0.4546], ["Ga", 0.5, 0.3333, 0.4546], ["Ga", 0.6667, 0.6667, 0.4546], ["Ga", 0.8333, 1.0, 0.4546], ["Ga", 0.6667, 0.1667, 0.4546], ["Ga", 0.8333, 0.5, 0.4546], ["Ga", 0.0, 0.8333, 0.4546], ["Ga", 1.0, 0.3333, 0.4546], ["N", 0.0, 0.5, 0.4402], ["N", 0.1667, 0.8333, 0.4402], ["N", 0.0, 0.0, 0.4402], ["N", 0.1667, 0.3333, 0.4402], ["N", 0.3333, 0.6667, 0.4402], ["N", 0.3333, 0.1667, 0.4402], ["N", 0.5, 0.5, 0.4402], ["N", 0.6667, 0.8333, 0.4402], ["N", 0.5, 0.0, 0.4402], ["N", 0.6667, 0.3333, 0.4402], ["N", 0.8333, 0.6667, 0.4402], ["N", 0.8333, 0.1667, 0.4402], ["Ga", 0.0, 0.5, 0.3963], ["Ga", 0.1667, 0.8333, 0.3963], ["Ga", 0.0, 0.0, 0.3963], ["Ga", 0.1667, 0.3333, 0.3963], ["Ga", 0.3333, 0.6667, 0.3963], ["Ga", 0.3333, 0.1667, 0.3963], ["Ga", 0.5, 0.5, 0.3963], ["Ga", 0.6667, 0.8333, 0.3963], ["Ga", 0.5, 0.0, 0.3963], ["Ga", 0.6667, 0.3333, 0.3963], ["Ga", 0.8333, 0.6667, 0.3963], ["Ga", 0.8333, 0.1667, 0.3963], ["N", 0.1667, 0.6667, 0.382], ["N", 0.3333, 1.0, 0.382], ["N", 0.1667, 0.1667, 0.382], ["N", 0.3333, 0.5, 0.382], ["N", 0.5, 0.8333, 0.382], ["N", 0.5, 0.3333, 0.382], ["N", 0.6667, 0.6667, 0.382], ["N", 0.8333, 1.0, 0.382], ["N", 0.6667, 0.1667, 0.382], ["N", 0.8333, 0.5, 0.382], ["N", 0.0, 0.8333, 0.382], ["N", 1.0, 0.3333, 0.382], ["H", 0.3333, 1.0, 0.3591], ["H", 0.1667, 0.1667, 0.3591], ["H", 0.3333, 0.5, 0.3591], ["H", 0.5, 0.8333, 0.3591], ["H", 0.6667, 0.6667, 0.3591], ["H", 0.6667, 0.1667, 0.3591], ["H", 0.8333, 0.5, 0.3591], ["H", 0.0, 0.8333, 0.3591], ["H", 1.0, 0.3333, 0.3591], ["Ga", 0.9975, 0.5019, 0.0003], ["Ga", 0.1671, 0.8399, 0.9974], ["Ga", 0.0002, 0.0014, 0.9997], ["Ga", 0.1619, 0.3327, 0.9977], ["Ga", 0.3288, 0.6677, 0.999], ["Ga", 0.3307, 0.1691, 0.0004], ["Ga", 0.4976, 0.5022, 0.001], ["Ga", 0.6624, 0.8381, 0.0014], ["Ga", 0.4997, 0.0035, 0.0013], ["Ga", 0.6655, 0.3349, 0.001], ["Ga", 0.8265, 0.6714, 0.0021], ["Ga", 0.8343, 0.1695, 0.0022], ["N", 0.1639, 0.6721, 0.0135], ["N", 0.3322, 0.0028, 0.0142], ["N", 0.1648, 0.1698, 0.0144], ["N", 0.3283, 0.5003, 0.0132], ["N", 0.4931, 0.8344, 0.0148], ["N", 0.4985, 0.3347, 0.0144], ["N", 0.6609, 0.6694, 0.0163], ["N", 0.8347, 0.0021, 0.0146], ["N", 0.6664, 0.1688, 0.0154], ["N", 0.8305, 0.5035, 0.0143], ["N", 0.0003, 0.8353, 0.0137], ["N", 0.9998, 0.337, 0.0148], ["Ga", 0.1666, 0.6682, 0.0575], ["Ga", 0.3327, 0.9999, 0.058], ["Ga", 0.1664, 0.1677, 0.0579], ["Ga", 0.332, 0.4999, 0.0575], ["Ga", 0.4986, 0.833, 0.0583], ["Ga", 0.4996, 0.3334, 0.0582], ["Ga", 0.6657, 0.6669, 0.0591], ["Ga", 0.834, 0.0, 0.0583], ["Ga", 0.6665, 0.1668, 0.0588], ["Ga", 0.8332, 0.5004, 0.0582], ["Ga", 0.0011, 0.834, 0.0578], ["Ga", 0.0009, 0.3342, 0.0582], ["N", 0.0, 0.5, 0.0726], ["N", 0.1667, 0.8333, 0.0726], ["N", 0.0, 0.0, 0.0726], ["N", 0.1667, 0.3333, 0.0726], ["N", 0.3333, 0.6667, 0.0726], ["N", 0.3333, 0.1667, 0.0726], ["N", 0.5, 0.5, 0.0726], ["N", 0.6667, 0.8333, 0.0726], ["N", 0.5, 0.0, 0.0726], ["N", 0.6667, 0.3333, 0.0726], ["N", 0.8333, 0.6667, 0.0726], ["N", 0.8333, 0.1667, 0.0726], ["Ga", 0.0, 0.5, 0.1165], ["Ga", 0.1667, 0.8333, 0.1165], ["Ga", 0.0, 0.0, 0.1165], ["Ga", 0.1667, 0.3333, 0.1165], ["Ga", 0.3333, 0.6667, 0.1165], ["Ga", 0.3333, 0.1667, 0.1165], ["Ga", 0.5, 0.5, 0.1165], ["Ga", 0.6667, 0.8333, 0.1165], ["Ga", 0.5, 0.0, 0.1165], ["Ga", 0.6667, 0.3333, 0.1165], ["Ga", 0.8333, 0.6667, 0.1165], ["Ga", 0.8333, 0.1667, 0.1165], ["N", 0.1667, 0.6667, 0.1309], ["N", 0.3333, 1.0, 0.1309], ["N", 0.1667, 0.1667, 0.1309], ["N", 0.3333, 0.5, 0.1309], ["N", 0.5, 0.8333, 0.1309], ["N", 0.5, 0.3333, 0.1309], ["N", 0.6667, 0.6667, 0.1309], ["N", 0.8333, 1.0, 0.1309], ["N", 0.6667, 0.1667, 0.1309], ["N", 0.8333, 0.5, 0.1309], ["N", 0.0, 0.8333, 0.1309], ["N", 1.0, 0.3333, 0.1309], ["Ga", 0.1667, 0.6667, 0.1748], ["Ga", 0.3333, 1.0, 0.1748], ["Ga", 0.1667, 0.1667, 0.1748], ["Ga", 0.3333, 0.5, 0.1748], ["Ga", 0.5, 0.8333, 0.1748], ["Ga", 0.5, 0.3333, 0.1748], ["Ga", 0.6667, 0.6667, 0.1748], ["Ga", 0.8333, 1.0, 0.1748], ["Ga", 0.6667, 0.1667, 0.1748], ["Ga", 0.8333, 0.5, 0.1748], ["Ga", 0.0, 0.8333, 0.1748], ["Ga", 1.0, 0.3333, 0.1748], ["N", 0.0, 0.5, 0.1891], ["N", 0.1667, 0.8333, 0.1891], ["N", 0.0, 0.0, 0.1891], ["N", 0.1667, 0.3333, 0.1891], ["N", 0.3333, 0.6667, 0.1891], ["N", 0.3333, 0.1667, 0.1891], ["N", 0.5, 0.5, 0.1891], ["N", 0.6667, 0.8333, 0.1891], ["N", 0.5, 0.0, 0.1891], ["N", 0.6667, 0.3333, 0.1891], ["N", 0.8333, 0.6667, 0.1891], ["N", 0.8333, 0.1667, 0.1891], ["Ga", 0.0, 0.5, 0.233], ["Ga", 0.1667, 0.8333, 0.233], ["Ga", 0.0, 0.0, 0.233], ["Ga", 0.1667, 0.3333, 0.233], ["Ga", 0.3333, 0.6667, 0.233], ["Ga", 0.3333, 0.1667, 0.233], ["Ga", 0.5, 0.5, 0.233], ["Ga", 0.6667, 0.8333, 0.233], ["Ga", 0.5, 0.0, 0.233], ["Ga", 0.6667, 0.3333, 0.233], ["Ga", 0.8333, 0.6667, 0.233], ["Ga", 0.8333, 0.1667, 0.233], ["N", 0.1667, 0.6667, 0.2474], ["N", 0.3333, 1.0, 0.2474], ["N", 0.1667, 0.1667, 0.2474], ["N", 0.3333, 0.5, 0.2474], ["N", 0.5, 0.8333, 0.2474], ["N", 0.5, 0.3333, 0.2474], ["N", 0.6667, 0.6667, 0.2474], ["N", 0.8333, 1.0, 0.2474], ["N", 0.6667, 0.1667, 0.2474], ["N", 0.8333, 0.5, 0.2474], ["N", 0.0, 0.8333, 0.2474], ["N", 1.0, 0.3333, 0.2474], ["H", 0.3333, 1.0, 0.2703], ["H", 0.1667, 0.1667, 0.2703], ["H", 0.3333, 0.5, 0.2703], ["H", 0.5, 0.8333, 0.2703], ["H", 0.6667, 0.6667, 0.2703], ["H", 0.6667, 0.1667, 0.2703], ["H", 0.8333, 0.5, 0.2703], ["H", 0.0, 0.8333, 0.2703], ["H", 1.0, 0.3333, 0.2703], ["Al", 0.5986, 0.7535, 0.8299], ["O", 0.2445, 0.9896, 0.8119], ["Tm", 0.3564, 0.0352, 0.7684], ["Tm", 0.2908, 0.4363, 0.7591], ["O", 0.335, 0.433, 0.8072], ["O", 0.6425, 0.2771, 0.8575], ["Al", 0.7159, 0.1831, 0.6867], ["Al", 0.5654, 0.1376, 0.8819], ["Tm", 0.7127, 0.1704, 0.7529], ["O", 0.9648, 0.1064, 0.7266], ["O", 0.3553, 0.2526, 0.8476], ["O", 0.2457, 0.8527, 0.8923], ["O", 0.5293, 0.0472, 0.6711], ["O", 0.2397, 0.2879, 0.7204], ["Tm", 0.1837, 0.6691, 0.6968], ["O", 0.9894, 0.5009, 0.9592], ["Tm", 0.7569, 0.3525, 0.8155], ["O", 0.592, 0.417, 0.8118], ["O", 0.837, 0.3063, 0.7147], ["O", 0.6631, 0.3156, 0.9591], ["O", 0.1172, 0.2238, 0.7749], ["O", 0.1398, 0.8038, 0.6696], ["O", 0.1813, 0.3177, 0.6672], ["O", 0.8196, 0.1638, 0.9607], ["O", 0.8045, 0.3948, 0.7685], ["O", 0.0146, 0.6601, 0.7233], ["Tm", 0.2698, 0.0358, 0.8647], ["O", 0.1321, 0.3246, 0.9567], ["Al", 0.1772, 0.0307, 0.9403], ["O", 0.6948, 0.3158, 0.6685], ["O", 0.0094, 0.9834, 0.6698], ["Tm", 0.1399, 0.4929, 0.9311], ["O", 0.6985, 0.1676, 0.9075], ["Tm", 0.2077, 0.293, 0.8756], ["O", 0.3061, 0.6331, 0.7764], ["Tm", 0.8149, 0.8035, 0.8808], ["Tm", 0.9609, 0.1369, 0.932], ["O", 0.4748, 0.4661, 0.6731], ["Al", 0.4746, 0.7653, 0.7684], ["O", 0.4178, 0.745, 0.8971], ["Tm", 0.8572, 0.362, 0.8816], ["O", 0.037, 0.4831, 0.8089], ["O", 0.4673, 0.9908, 0.8583], ["Al", 0.063, 0.8776, 0.8104], ["O", 0.518, 0.0201, 0.9592], ["Al", 0.866, 0.083, 0.8578], ["O", 0.6357, 0.6888, 0.9093], ["O", 0.6885, 0.042, 0.7134], ["O", 0.7971, 0.6761, 0.9613], ["Al", 0.0268, 0.6229, 0.8266], ["O", 0.3004, 0.6669, 0.9577], ["O", 0.6493, 0.8155, 0.6707], ["Al", 0.401, 0.319, 0.8104], ["Al", 0.9878, 0.1207, 0.8004], ["Al", 0.0664, 0.7264, 0.8818], ["O", 0.7384, 0.9159, 0.842], ["Al", 0.4151, 0.0745, 0.6981], ["O", 0.816, 0.0864, 0.7852], ["Tm", 0.8414, 0.4965, 0.6939], ["O", 0.3232, 0.172, 0.959], ["O", 0.597, 0.636, 0.8555], ["O", 0.7084, 0.5085, 0.7232], ["O", 0.8275, 0.8204, 0.7213], ["O", 0.5561, 0.769, 0.734], ["Al", 0.3557, 0.8026, 0.8661], ["Tm", 0.8382, 0.9811, 0.6901], ["Tm", 0.0205, 0.5474, 0.7624], ["O", 0.0277, 0.4902, 0.6709], ["O", 0.0337, 0.8306, 0.8503], ["Tm", 0.3611, 0.8512, 0.9336], ["O", 0.9465, 0.75, 0.9043], ["Tm", 0.5868, 0.3838, 0.7581], ["O", 0.1926, 0.8821, 0.9551], ["O", 0.0249, 0.7141, 0.7944], ["O", 0.8775, 0.527, 0.8486], ["Tm", 0.7886, 0.8947, 0.7617], ["O", 0.4368, 0.1522, 0.9005], ["O", 0.2934, 0.5113, 0.8684], ["O", 0.0246, 0.0136, 0.9582], ["O", 0.5156, 0.5092, 0.9597], ["O", 0.823, 0.6608, 0.6717], ["O", 0.0311, 0.1576, 0.8391], ["Tm", 0.4929, 0.3292, 0.9325], ["O", 0.1698, 0.0988, 0.9034], ["Tm", 0.2559, 0.559, 0.8233], ["O", 0.1671, 0.0045, 0.7386], ["Tm", 0.8696, 0.5721, 0.9334], ["O", 0.427, 0.4253, 0.8977], ["Al", 0.1274, 0.1388, 0.742], ["O", 0.7041, 0.4401, 0.9043], ["O", 0.6126, 0.769, 0.7912], ["Tm", 0.0365, 0.317, 0.7007], ["Tm", 0.5789, 0.4266, 0.864], ["O", 0.6452, 0.8253, 0.9614], ["O", 0.3518, 0.6891, 0.6702], ["O", 0.3765, 0.2368, 0.7757], ["O", 0.5942, 0.1707, 0.7936], ["Al", 0.6738, 0.167, 0.9465], ["Al", 0.4659, 0.6074, 0.8883], ["O", 0.14, 0.49, 0.7303], ["Tm", 0.6047, 0.0095, 0.8177], ["O", 0.8498, 0.1667, 0.6671], ["Al", 0.6458, 0.6806, 0.948], ["O", 0.3393, 0.9004, 0.7137], ["O", 0.3459, 0.1653, 0.6752], ["O", 0.0276, 0.3073, 0.8986], ["O", 0.4918, 0.503, 0.744], ["O", 0.4941, 0.9307, 0.7742], ["O", 0.8006, 0.1902, 0.8453], ["O", 0.8727, 0.0108, 0.8923], ["O", 0.9594, 0.9442, 0.7939], ["O", 0.18, 0.6947, 0.849], ["Al", 0.3213, 0.3129, 0.6855], ["O", 0.4463, 0.7679, 0.8346], ["Tm", 0.5054, 0.858, 0.6976], ["Tm", 0.6256, 0.6267, 0.7066], ["Tm", 0.0302, 0.8498, 0.7042], ["O", 0.0252, 0.5633, 0.901], ["O", 0.5188, 0.1746, 0.7299]]}, "definitions": "The barrier for holes is the channel's valence edge less the insulator's, and that for electrons is the insulator's conduction edge less the channel's. By our own rule, the glass's valence edge passes over one filled level for every 20 anions, which in oxides usually puts it 0.2 to 0.7 eV under the highest, and with nitrogen can put it further. Its conduction edge passes over up to as many empty levels that are spread over fewer than ten atoms.", "run_times": ["r²SCAN and HSE06 on the channel's crystal in our DFT code (4 atoms): 11 s on 16 vCPUs (Intel Xeon).", "melt, quench and vibrations of the glass with PET-MAD, 6 runs (105 atoms): 1,740 to 2,199 s each on 4 vCPUs (AMD EPYC).", "r²SCAN relaxation of the glass in our DFT code, 6 runs (105 atoms): 150 to 764 s each on 16 vCPUs (Intel Xeon).", "levels of the glass in our DFT code, once with HSE06 and twice with dielectric-dependent PBE0, 6 runs (105 atoms): 295 to 700 s each on 16 vCPUs (Intel Xeon).", "melt and quench of the insulator on the channel with PET-MAD, 10 runs (287 atoms): 1,107 to 1,743 s each on 16 vCPUs (AMD EPYC, Intel Xeon).", "r²SCAN relaxation of the stack in our DFT code, 10 runs (377 atoms): 542 to 1,659 s each on 16 vCPUs (Intel Xeon)."]}